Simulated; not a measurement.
{"formula": "CdBeSe2", "space_group": "Pna2_1", "property": "point defect", "of": {"defect": "Se vacancy", "site": ["Se", "4a", 0.109, 0.1518, 0.5961]}, "method": {"name": "r²SCAN supercell at one k-point, searched from several starting structures in PBEsol, corrected for its size, and set against HSE06's band edges", "program": "VASP 6.6.1, with our DFT code for the band edges and the permittivity, and pydefect 0.10.1 for the correction", "known_error": "Seven anion vacancies' levels were 0.6 eV from measured ones on average; formation energies were 0.5 eV off for Schottky and Frenkel pairs, nearly all in halides, and a like calculation of neutral oxygen vacancies was 0.8 eV off."}, "notes": ["The remaining notes are on the crystal's structure and ground state.", "The gap in r²SCAN is typically 20 to 30% too narrow, by our tests."], "caution": "Some of these results are doubtful; see the notes after them.", "structure": {"cell": {"a": 6.785, "b": 8.032, "c": 6.525}, "sites": [["Cd", "4a", 0.0887, 0.1227, 0], ["Be", "4a", 0.0719, 0.6258, 0.0014], ["Se", "4a", 0.0534, 0.5982, 0.6575], ["Se", "4a", 0.109, 0.1518, 0.5961]], "relaxed_in": "r²SCAN", "starting_structure": "a calculated one from the Alexandria database"}, "values": {"host_band_gap_eV": 2.81, "stable_charges": [2, 0], "transition_levels": [{"charges": "+2/0", "above_valence_band_eV": 1.18, "below_conduction_band_eV": 1.64}], "formation_energy_with_fermi_level_at_valence_band_top_eV": {"+2": -0.73, "+1": 0.73, "0": 1.63, "-1": 4.56, "-2": 7.43}, "formation_energy_with_fermi_level_in_mid_gap_eV": 1.63, "growth_for_these_energies": {"favours_the_defect": "most", "chemical_potentials_from_elements_at_0_K_eV": {"Se": -1.53}, "in_equilibrium_with": ["the phases into which the crystal would decompose, in its place", "elemental Cd", "solid CdSe from the Materials Project"]}, "opposite_growth": {"chemical_potentials_from_elements_at_0_K_eV": {"Se": 0.0}, "in_equilibrium_with": ["the phases into which the crystal would decompose, in its place", "elemental Se"], "adds_to_formation_energy_eV": 1.53}, "capture_of_a_carrier": {"charge_before": 1, "captures": "hole", "zero_phonon_line_eV": 1.46, "relaxation_energy_eV": 1.24, "mean_phonon_energy_meV": 12, "huang_rhys_factor": 100.5, "classical_barrier_to_nonradiative_capture_eV": 0.01, "emission_peak_if_radiative_eV": null, "emission_width_at_300_K_eV": null}}, "ground_state": {"method": "r²SCAN", "program": "our DFT code", "energy_above_hull_meV_per_atom": 26, "magnetic_order": "none"}, "notes_on_the_results": {"notes": ["Charges from +2 to −2 were calculated, in a supercell of 64 atoms whose images lie 12.4 Å apart. There, at one mean-value k-point, away from Γ, VASP relaxed 15 defect structures with PBEsol, and then, with r²SCAN, the best at each charge that the defect held. A relaxation stops, often at its first step in the second functional, once it is predicted to gain under 4 meV more in the first or 8 meV in the second, and that gain is counted. One that runs out of steps may have up to 50 meV left. The size correction (after Kumagai and Oba) uses a static permittivity of 9.0 to 9.7 by axis. Of two sites it is on the one that is lowest at a charge of +2, by 0.15 eV in PBEsol. Its other charges were started only there, and on another site its levels may differ.", "Aligned by the mean electrostatic potential, HSE06's valence-band top lies 0.30 eV below r²SCAN's, and its conduction-band bottom 0.13 eV above r²SCAN's, whose gap is 2.38 eV with the supercell's settings. Unless it is said below, a deep level stays put while those edges move, so its depth changes by that edge's shift.", "The level (+2/0) takes more than one electron at once (negative U), and there the charge +1 lies 0.28 eV higher. No negative state was found to be stable in the gap (though the crossing (0/−1) lies only 0.12 eV inside the conduction band).", "At a charge of +2, its 2 nearest Be (at first 2.26 Å away) move about 0.6 Å outwards, and its 2 nearest Cd (at first 2.65 Å away) move about 0.6 Å outwards. At a charge of 0, its 2 nearest Be (at first 2.26 Å away) move about 0.5 Å outwards, and its 2 nearest Cd (at first 2.65 Å away) move about 0.7 Å inwards.", "At a charge of −2 it or the atoms near it can rearrange, but the best such structure that was found misses being stable by 0.17 eV where it comes nearest: one Cd atom nearby moves 1.4 Å towards the site, and then has 2 Be at 2.50 to 3.34 Å, 2 Se at 2.83 to 2.91 Å and 2 Cd at 2.97 to 3.43 Å, while one other Cd atom moves 1.3 Å towards the site.", "These energies put the crystal 26 meV per atom above its competing phases of other formulas, which is within the functional's error, so it is taken as level with them, which narrows the chemical potentials' range or fixes them.", "At a charge of +1 the defect can capture a hole from the valence-band top, which frees 1.46 eV. The atoms then move, by 14.0 amu^½ Å in mass-weighted distance, and give 1.24 eV to phonons, so the emission peaks at 0.22 eV. Of that relaxation, 0.11 eV is the correction for the cell's size, mostly for the ions' polarisation beyond it. The motion and its forces are only those within the cell. By the forces that set off that motion, the phonons' mean energy is 12 meV, and so the Huang–Rhys factor is 100. That makes the band 0.29 eV wide at half its height in the cold, and 0.60 eV at 300 K. The two states' parabolas cross 0.01 eV up, which is the classical barrier to capture without light. Any error in HSE06's gap passes into these energies. This capture is at the level (+2/+1), 1.46 eV above the valence-band top and 1.35 eV below the conduction-band bottom. That isn't among the levels above, since the state at a charge of +1 misses being stable by 0.28 eV where it comes nearest. In that state, with one unpaired electron and 57% of the atoms' spin on two Cd and one Se, its 2 nearest Be (at first 2.26 Å away) move about 0.6 Å outwards, and its 2 nearest Cd (at first 2.65 Å away) move about 0.25 Å inwards. Stiff modes rule the phonons' mean energy, so the Huang–Rhys factor is a lower bound. By these energies so much of what the capture frees goes to phonons that it would hardly give light, so its peak and width are only for information. In our tests in GaN, this method's emission peaks were 0.15 to 0.9 eV too low.", "With the Fermi level less than 0.36 eV above the valence-band top its energy is below zero, so it would form until it had pushed the Fermi level back.", "Only the nearest neighbours are listed, so longer bonds may be left out. HSE06 often makes so wide a gap too narrow, by a few tenths of an eV or, in the widest, by over 2 eV, so levels may lie further from one edge or both than is given, and one just inside the true gap may be missed. The edges' error also passes into the formation energies of charged states, and of those with a shallow or localised carrier."]}, "run_times": {"this_property": ["Our DFT code, r²SCAN single point (16 atoms, 36 k-points): 16 s on 4 vCPUs (AMD EPYC).", "Our DFT code, HSE06 single point (16 atoms, 36 k-points): 1.8 min on 16 vCPUs (AMD EPYC).", "Our DFT code, r²SCAN single point with band energies (16 atoms, 54 k-points, bands at 4 k-points): 22 s on 4 vCPUs (AMD EPYC).", "Our DFT code, r²SCAN DFPT Γ-point phonons, permittivity and Born charges with their ground state (16 atoms, 48 k-points, further k-points of its own for the field's response): 2.9 min on 16 vCPUs (AMD EPYC).", "pydefect, finite-size charge corrections, 17 runs: 2 to 3 s each on 4 vCPUs, summing to 45 s.", "Its runs, timed or not, include those on the perfect crystal, and any on an element, but not those behind its hull of competing phases."]}}